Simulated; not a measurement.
{"formula": "CuSO4·5H2O", "space_group": "P-1", "property": "band gap", "method": {"name": "HSE06, without phonons or spin–orbit coupling", "program": "dft", "known_error": "In our tests on nine magnetic oxides of copper, HSE06's gap was always wider than the measured one, by 1.4 eV on average."}, "notes": ["The least direct gap is taken within one spin.", "Excitations within a partly filled d shell can absorb light far below this gap.", "Coordinates of k are in the reciprocal axes of the conventional cell.", "The remaining notes are on the crystal's structure and ground state.", "r²SCAN+rVV10 can choose the wrong magnetic order, or give one to a crystal that really has none."], "caution": "The crystal's structure or ground state is in some doubt; see the notes after the results.", "structure": {"cell": {"a": 5.948, "b": 6.005, "c": 10.464, "alpha": 77.25, "beta": 82.44, "gamma": 72.66}, "sites": [["Cu", "1a", 0, 0, 0], ["Cu", "1g", 0, 0.5, 0.5], ["H", "2i", 0.0791, 0.1905, 0.7055], ["H", "2i", 0.1222, 0.3093, 0.0946], ["H", "2i", 0.1601, 0.6358, 0.8835], ["H", "2i", 0.2237, 0.788, 0.5136], ["H", "2i", 0.2401, 0.6039, 0.6489], ["H", "2i", 0.2988, 0.9026, 0.3063], ["H", "2i", 0.3293, 0.1703, 0.6247], ["H", "2i", 0.333, 0.0975, 0.3737], ["H", "2i", 0.3391, 0.1824, 0.8736], ["H", "2i", 0.4267, 0.8942, 0.8896], ["S", "2i", 0.3812, 0.5109, 0.216], ["O", "2i", 0.0165, 0.7329, 0.9242], ["O", "2i", 0.1572, 0.2052, 0.6173], ["O", "2i", 0.1356, 0.6928, 0.5789], ["O", "2i", 0.2106, 0.7491, 0.1873], ["O", "2i", 0.291, 0.0345, 0.8967], ["O", "2i", 0.3388, 0.3949, 0.3531], ["O", "2i", 0.3662, 0.3616, 0.1237], ["O", "2i", 0.37, 0.9248, 0.3797], ["O", "2i", 0.3747, 0.4585, 0.8008]], "relaxed_in": "r²SCAN+rVV10", "starting_structure": "a measured one from the Crystallography Open Database"}, "values": {"band_gap_eV": 4.57, "gap_type": "indirect, but nearly direct", "valence_top_at": "zone-boundary point k = (0, 0.5, 0.5)", "conduction_bottom_at": "zone-boundary point k = (0.5, 0, 0)", "least_direct_gap_eV": 4.58, "least_direct_gap_at": "zone-boundary point k = (0, 0.5, 0.5)", "sizes_of_the_largest_moments_within_atomic_spheres_μB": {"Cu": 0.81}}, "ground_state": {"method": "r²SCAN+rVV10", "program": "dft", "energy_above_hull_meV_per_atom": 0, "band_gap_eV": 1.59, "magnetic_order": "ferromagnetic", "kind_of_order_is_decided_in_this_method": false}, "notes_on_the_results": {"notes": ["Both edges belong to the minority spin.", "The remaining notes are on the crystal's structure and ground state.", "Its volume ends 5% smaller than in the measured structure from which it began. The calculation leaves out thermal and zero-point expansion.", "Learned potentials relaxed some other structures of this formula and put them higher, and DFT didn't calculate them, so one may still be lower.", "The magnetic order is undecided, since the lowest states are too close to rank with confidence."]}, "run_times": {"this_property": ["HSE06 single point with band energies (42 atoms, 24 k-points, bands at 5 k-points, spin-polarised): 77 s on 16 vCPUs (AMD EPYC)."]}}